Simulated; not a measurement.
{"material": "Pnma Pt₃Ge₂(001) on P4₂/mnm MoO₂(100)", "family": "joints between two conductors", "design": {"substrate": "MoO2 P4_2/mnm", "film": "Pt3Ge2", "fit": 1}, "method": "One abrupt interface between two stoichiometric slabs in vacuum, at 0 K, with the film strained to the substrate. Indices are on the axes of each space group's standard setting. Each crystal was relaxed beforehand in r²SCAN+rVV10 in VASP. The learned potential PET-MAD ranked its faces and endings, and with D3 chose the arrangement, and but for magnetic metals and some other magnets set the film's thinning and inner displacements and each slab's far face, which DFT holds as they are. r²SCAN+rVV10 in our DFT code (PAW, 480 eV, dipole correction) relaxed up to 6 Å on each side of the interface, and the same atoms of each slab alone, for up to three pairs of endings. The values are those of the pair with the highest work of separation less the cost of its two cuts, which is the potential's less what the bare slabs gain in DFT.", "check_against_measurements": {"summary": "The works were compared with published values for 30 pairs. The 6 pairs of solid elements, whose values rest on estimated surface energies, were 0.27 J/m² off (root mean square), but the 24 of a metal on a carbide, nitride or boride, mostly measured as liquid drops and then raised by 28% (the median by which the solid metals' calculated surface energies exceed their liquids' measured surface tensions), were 1.3 J/m² too high on average, and their differences hardly beat predicting none (1.15 against 1.26 J/m²). The work functions of 41 faces, nearly all of elements, were 0.31 eV off, and 0.11 eV too low on average. Works between other compounds, and the distance, are unchecked. About a fifth of the library was added after this comparison: most of its magnets, ordered alloys and semimetals, every crystal of over 24 atoms, and those with Pr, Nd or a noble gas.", "properties": {"work of separation": {"bar": "missed, with an error in a change of 1.18 J/m², against a bar of 0.45 and 1.44 for predicting no change", "least_change_taken_as_resolved": "1.45 J/m²"}, "contact potential": {"bar": "missed, with an error in a change of 0.41 eV, against a bar of 0.30 and 0.82 for predicting no change", "least_change_taken_as_resolved": "0.45 eV"}}}, "warnings": ["MoO₂ is taken to have no magnetic order, and so has no spin here, whether or not r²SCAN would give it a moment.", "Only those faces of Pt₃Ge₂ that have small cells were tried, so it may have one of lower energy.", "Nothing tests how far the two crystals would react in time, or whether this interface could be grown. Other faces, endings or oxygen contents can give very different values."], "caution": "Some of these results are doubtful; see the notes after them.", "substrate": {"formula": "MoO2", "space_group": "P4_2/mnm", "lattice_lengths_A": [4.912, 4.912, 2.706], "face": "(100)", "cells_in_the_ending": 1, "outer_planes_before_relaxing": "O, Mo at 1.1 Å, O at 2.1 Å, O at 2.5 Å", "on_the_relaxed_bare_face": "each element's outermost atom lies at a depth of 0.0 Å for O and 1.3 Å for Mo", "bare_work_function_eV": 6.22}, "film": {"formula": "Pt3Ge2", "space_group": "Pnma", "lattice_lengths_A": [12.284, 7.568, 6.879], "face": "(001)", "cells_in_the_ending": 1, "outer_planes_before_relaxing": "Ge, Pt₅Ge₃ at 1.7 Å, Pt at 1.9 Å (the cut goes through a plane of Pt₆Ge₄, and leaves it partly filled, with Ge)", "on_the_relaxed_bare_face": "each element's outermost atom lies at a depth of 0.0 Å for Ge and 1.7 Å for Pt", "note": "The lattice lengths are the unstrained crystal's, and the bare levels the strained film's.", "bare_work_function_eV": 4.84}, "fit": "1 cell of Pt₃Ge₂(001) on 7 of MoO₂(100), with [010] along [012], in 93.0 Å² and 185 atoms; the film is strained by +4.4% and −4.2% in the plane and +0.5% along its normal", "values": {"work_of_separation_J_per_m2": 0.7, "shortest_distance_across_A": 1.85, "contact_potential_eV": -1.38}, "standard_errors": {}, "definitions": {"work_of_separation_J_per_m2": "The energy to part the interface into two relaxed slabs, with the film still strained.", "shortest_distance_across_A": "The shortest distance between an atom of the substrate and one of the film.", "contact_potential_eV": "The film's work function less the substrate's, on the bare faces that join."}, "search": ["the learned potential PET-MAD, with D3's dispersion, relaxed 48 placings of 3 pairs of endings, and has a work of separation of 0.49 J/m² for this one", "MoO₂ ends, before relaxing and in one cell of its face, in O, Mo at 1.1 Å, O at 2.1 Å, O at 2.5 Å", "Pt₃Ge₂ ends, before relaxing and in one cell of its face, in Ge, Pt₅Ge₃ at 1.7 Å, Pt at 1.9 Å (the cut goes through a plane of Pt₆Ge₄, and leaves it partly filled, with Ge)"], "other_endings": ["in the same DFT with Pt₃Ge₂ ending in Ge₂, Pt₅Ge₂ at 1.7 Å, Pt at 1.9 Å (the cut goes through a plane of Pt₆Ge₄, and leaves it partly filled, with Ge₂), which ranks 0.19 J/m² behind: contact potential −1.33 eV and work of separation 0.53 J/m², with a bare work function of 4.89 eV for Pt₃Ge₂ and Ge–O nearest across (its joined cell's furthest atom, of O, moved 1.08 Å)", "in the same DFT with Pt₃Ge₂ ending in Ge₂, Pt₅Ge₂ at 1.7 Å, Pt at 1.9 Å (the cut goes through a plane of Pt₆Ge₄, and leaves it partly filled, with Ge₂), which ranks 0.21 J/m² behind: contact potential −1.34 eV and work of separation 0.53 J/m², with a bare work function of 4.87 eV for Pt₃Ge₂ and Ge–O nearest across (its joined cell's furthest atom, of O, moved 1.10 Å)"], "bonding": "shortest distance across 1.85 Å (Ge–O, the film's atom first); contacts within 1.17 times their covalent radii and 0.7 Å of both atoms' shortest: Ge–O 3.2 per nm² at 1.85–1.91 Å, Pt–O 2.1 per nm² at 2.19–2.27 Å, Ge–Mo 1.1 per nm² at 3.02 Å", "structure": {"cell_A": [[-5.411, 4.912, 0.0], [-8.117, -9.824, 0.0], [0.0, 0.0, 40.96]], "symbols": "O Mo O O Mo O O Mo O O Mo O O Mo O O Mo O O Mo O O Mo O O Mo O O Mo O O Mo O O Mo O O Mo O O Mo O O Mo O O Mo O O Mo O O Mo O O Mo O O Mo O O Mo O O Mo O O Mo O O Mo O O Mo O O Mo O O Mo O O Mo O O Mo O O Mo O O Mo O O Mo O O Mo O O Mo O O Mo O Ge Pt Pt Pt Ge Ge Pt Pt Ge Pt Pt Ge Pt Pt Ge Ge Ge Pt Pt Pt Pt Pt Pt Ge Ge Ge Pt Pt Ge Pt Pt Ge Pt Pt Ge Ge Ge Pt Pt Pt Pt Pt Pt Ge Ge Ge Pt Pt Ge Pt Pt Ge Pt Pt Ge Ge Ge Pt Pt Pt Pt Pt Pt Ge Ge Ge Pt Pt Ge Pt Pt Ge Pt Pt Ge Ge Pt Pt Pt Ge", "substrate_atoms": 105, "positions_from_the_learned_potential_A": [[-9.48, -4.74, 6.51], [-10.83, -4.89, 7.85], [-9.47, -1.14, 8.72], [-10.82, -3.51, 9.09], [-9.47, -2.47, 10.26], [-5.41, -6.29, 11.27], [-9.47, -3.84, 11.59], [-10.82, -4.91, 12.68], [-9.47, -1.08, 13.72], [-10.88, -3.57, 14.03], [-9.59, -2.48, 15.06], [-5.36, -6.29, 16.23], [-9.48, -3.89, 16.38], [-10.65, -4.94, 17.6], [-9.34, -1.25, 18.61], [-6.77, -4.74, 6.51], [-8.12, -4.89, 7.85], [-6.77, -1.14, 8.72], [-8.12, -3.51, 9.09], [-6.77, -2.47, 10.26], [-8.12, -1.38, 11.27], [-6.76, -3.84, 11.59], [-8.12, -4.91, 12.68], [-6.73, -1.08, 13.78], [-8.07, -3.49, 14.1], [-6.64, -2.5, 15.12], [-8.11, -1.49, 16.13], [-6.67, -3.86, 16.63], [-8.23, -4.97, 17.48], [-6.79, -0.22, 18.76], [-6.77, 0.17, 6.51], [-8.12, 0.02, 7.85], [-1.35, -1.14, 8.72], [-8.12, 1.4, 9.09], [-6.77, 2.44, 10.26], [-2.71, -1.38, 11.27], [-6.76, 1.07, 11.59], [-8.12, 0.0, 12.68], [-1.35, -1.06, 13.77], [-8.12, 1.38, 14.04], [-6.85, 2.47, 15.11], [-2.71, -1.37, 16.28], [-6.74, 1.04, 16.52], [-8.15, -0.13, 17.41], [-1.32, -0.08, 18.98], [-4.06, -4.74, 6.51], [-5.42, -4.89, 7.85], [-4.06, -1.14, 8.72], [-5.41, -3.51, 9.09], [-4.06, -2.47, 10.26], [-5.41, -1.38, 11.27], [-4.06, -3.84, 11.59], [-5.41, -4.91, 12.68], [-4.06, -1.05, 13.74], [-5.37, -3.55, 14.05], [-4.04, -2.43, 15.1], [-5.37, -1.39, 16.31], [-3.99, -3.79, 16.57], [-5.23, -4.98, 17.53], [-4.14, -0.03, 19.08], [-4.06, 0.17, 6.51], [-5.42, 0.02, 7.85], [-12.18, -6.05, 8.72], [-5.41, 1.4, 9.09], [-4.06, 2.44, 10.26], [-5.41, 3.53, 11.27], [-4.06, 1.07, 11.59], [-5.41, 0.0, 12.68], [-12.18, -5.97, 13.75], [-5.4, 1.43, 14.12], [-3.98, 2.51, 15.11], [-5.46, 3.5, 16.24], [-4.03, 1.23, 16.72], [-5.33, 0.01, 17.49], [-12.2, -5.62, 18.78], [-1.36, 0.17, 6.51], [-2.71, 0.02, 7.85], [-9.47, -6.05, 8.72], [-2.71, 1.4, 9.09], [-9.47, -7.38, 10.26], [-10.82, -6.29, 11.27], [-1.35, 1.07, 11.59], [-2.71, 0.0, 12.68], [-9.49, -5.98, 13.73], [-2.75, 1.36, 14.05], [-9.61, -7.33, 15.09], [-10.82, -6.21, 16.24], [-1.4, 1.16, 16.6], [-2.68, 0.04, 17.58], [-9.41, -6.0, 18.68], [-12.18, -4.74, 6.51], [-8.12, -9.81, 7.85], [-6.77, -6.05, 8.72], [-8.12, -8.43, 9.09], [-6.77, -7.38, 10.26], [-8.12, -6.29, 11.27], [-12.18, -3.84, 11.59], [0.0, 0.0, 12.68], [-6.74, -6.0, 13.76], [-8.12, -8.4, 14.16], [-6.67, -7.37, 15.13], [-8.14, -6.34, 16.13], [-12.2, -3.81, 16.77], [-0.14, -0.04, 17.51], [-6.71, -5.49, 18.67], [-7.13, 2.76, 34.45], [-2.99, -0.55, 33.06], [-3.58, 2.11, 32.56], [-5.67, 4.05, 32.78], [-9.45, -8.45, 32.76], [-11.21, -2.24, 32.82], [-5.47, -1.47, 32.68], [-3.39, -3.35, 32.85], [-7.72, -0.68, 32.79], [-6.08, 1.23, 32.85], [-7.03, -5.46, 31.33], [-5.35, -3.47, 31.26], [-7.66, -2.7, 31.24], [-9.72, -0.82, 31.39], [-1.91, -2.03, 31.22], [-4.43, 0.22, 31.12], [-11.85, -5.68, 31.17], [-9.54, -6.45, 31.16], [-7.48, -8.31, 31.3], [-10.18, -3.69, 31.06], [-6.19, 1.23, 29.63], [-5.54, -1.49, 29.4], [-3.5, -3.42, 29.54], [-7.92, -0.84, 29.49], [-5.95, -6.89, 29.53], [-8.44, -4.65, 29.48], [-3.57, 2.13, 29.38], [-5.62, 4.06, 29.49], [-9.33, -8.36, 29.44], [-2.92, -0.61, 29.3], [-10.2, -3.65, 27.99], [-11.91, -5.72, 27.77], [-9.58, -6.42, 27.75], [-7.49, -8.31, 27.77], [-7.14, 2.59, 27.74], [-4.74, 0.41, 27.74], [-5.25, -3.42, 27.73], [-7.61, -2.74, 27.72], [-9.68, -0.84, 27.72], [-6.98, -5.5, 27.54], [-2.92, -0.59, 26.23], [-3.55, 2.17, 26.03], [-5.62, 4.08, 26.05], [-9.31, -8.33, 26.04], [-11.2, -2.32, 26.02], [-8.8, -4.5, 26.03], [-5.52, -1.51, 26.01], [-3.43, -3.4, 25.99], [-7.85, -0.81, 25.99], [-6.14, 1.26, 25.78], [-7.01, -5.49, 24.54], [-5.27, -3.47, 24.31], [-7.58, -2.73, 24.26], [-9.71, -0.89, 24.35], [-1.82, -1.99, 24.24], [-4.44, 0.15, 24.31], [-12.01, -5.78, 24.21], [-9.65, -6.47, 24.23], [-7.51, -8.33, 24.33], [-10.2, -3.7, 24.1], [-6.1, 1.28, 22.68], [-5.44, -1.48, 22.37], [-3.42, -3.33, 22.62], [-7.73, -0.68, 22.71], [-6.05, -6.92, 22.64], [-8.51, -4.84, 22.57], [-3.6, 2.17, 22.05], [-5.59, 4.02, 22.4], [-9.41, -8.37, 22.54], [-2.85, -0.54, 22.53], [-10.24, -3.64, 21.09], [-11.91, -5.55, 20.66], [-9.55, -6.39, 20.9], [-7.52, -8.22, 21.07], [-4.55, 0.28, 20.89], [-5.28, -3.59, 20.97], [-7.59, -2.81, 21.25], [-9.66, -0.91, 21.27], [-6.98, -5.56, 20.84], [-8.9, -2.97, 19.21]], "relaxed_positions_A": [[-9.48, -4.74, 6.51], [-10.83, -4.89, 7.85], [-9.47, -1.14, 8.72], [-10.82, -3.51, 9.09], [-9.47, -2.47, 10.26], [-5.41, -6.29, 11.27], [-9.47, -3.84, 11.59], [-10.82, -4.91, 12.68], [-9.47, -1.08, 13.72], [-10.85, -3.57, 14.05], [-9.59, -2.46, 15.09], [-5.37, -6.23, 16.22], [-9.47, -3.85, 16.43], [-10.62, -4.96, 17.63], [-9.33, -1.32, 18.58], [-6.77, -4.74, 6.51], [-8.12, -4.89, 7.85], [-6.77, -1.14, 8.72], [-8.12, -3.51, 9.09], [-6.77, -2.47, 10.26], [-8.12, -1.38, 11.27], [-6.76, -3.84, 11.59], [-8.12, -4.91, 12.68], [-6.73, -1.08, 13.77], [-8.08, -3.5, 14.1], [-6.64, -2.52, 15.16], [-8.11, -1.45, 16.14], [-6.65, -3.85, 16.66], [-8.23, -5.01, 17.48], [-6.79, -0.18, 18.78], [-6.77, 0.17, 6.51], [-8.12, 0.02, 7.85], [-1.35, -1.14, 8.72], [-8.12, 1.4, 9.09], [-6.77, 2.44, 10.26], [-2.71, -1.38, 11.27], [-6.76, 1.07, 11.59], [-8.12, 0.0, 12.68], [-1.36, -1.07, 13.75], [-8.12, 1.39, 14.05], [-6.83, 2.47, 15.11], [-2.73, -1.33, 16.27], [-6.74, 1.11, 16.56], [-8.17, -0.09, 17.43], [-1.31, -0.15, 18.91], [-4.06, -4.74, 6.51], [-5.42, -4.89, 7.85], [-4.06, -1.14, 8.72], [-5.41, -3.51, 9.09], [-4.06, -2.47, 10.26], [-5.41, -1.38, 11.27], [-4.06, -3.84, 11.59], [-5.41, -4.91, 12.68], [-4.06, -1.06, 13.74], [-5.37, -3.56, 14.06], [-4.06, -2.43, 15.1], [-5.41, -1.36, 16.32], [-3.99, -3.76, 16.58], [-5.21, -4.92, 17.62], [-4.12, -0.01, 19.04], [-4.06, 0.17, 6.51], [-5.42, 0.02, 7.85], [-12.18, -6.05, 8.72], [-5.41, 1.4, 9.09], [-4.06, 2.44, 10.26], [-5.41, 3.53, 11.27], [-4.06, 1.07, 11.59], [-5.41, 0.0, 12.68], [-12.17, -5.99, 13.72], [-5.41, 1.41, 14.11], [-3.97, 2.5, 15.1], [-5.46, 3.55, 16.2], [-4.03, 1.25, 16.73], [-5.37, 0.03, 17.48], [-12.19, -5.82, 18.71], [-1.36, 0.17, 6.51], [-2.71, 0.02, 7.85], [-9.47, -6.05, 8.72], [-2.71, 1.4, 9.09], [-9.47, -7.38, 10.26], [-10.82, -6.29, 11.27], [-1.35, 1.07, 11.59], [-2.71, 0.0, 12.68], [-9.49, -6.01, 13.7], [-2.74, 1.35, 14.06], [-9.6, -7.33, 15.09], [-10.83, -6.17, 16.19], [-1.37, 1.16, 16.62], [-2.68, 0.06, 17.56], [-9.41, -6.17, 18.56], [-12.18, -4.74, 6.51], [-8.12, -9.81, 7.85], [-6.77, -6.05, 8.72], [-8.12, -8.43, 9.09], [-6.77, -7.38, 10.26], [-8.12, -6.29, 11.27], [-12.18, -3.84, 11.59], [0.0, 0.0, 12.68], [-6.74, -6.01, 13.74], [-8.12, -8.42, 14.16], [-6.64, -7.36, 15.15], [-8.14, -6.32, 16.04], [-12.17, -3.79, 16.8], [-0.06, -0.07, 17.5], [-6.76, -5.73, 18.52], [-7.05, 2.5, 34.31], [-2.91, -0.81, 32.92], [-3.5, 1.85, 32.42], [-5.6, 3.79, 32.64], [-9.37, -8.71, 32.62], [-11.14, -2.5, 32.68], [-5.39, -1.73, 32.54], [-3.31, -3.61, 32.71], [-7.64, -0.94, 32.65], [-6.0, 0.97, 32.71], [-6.95, -5.72, 31.19], [-5.27, -3.73, 31.12], [-7.59, -2.96, 31.1], [-9.64, -1.08, 31.25], [-1.84, -2.29, 31.08], [-4.35, -0.04, 30.98], [-11.77, -5.94, 31.02], [-9.46, -6.71, 31.01], [-7.41, -8.57, 31.15], [-10.1, -3.95, 30.92], [-6.12, 0.97, 29.49], [-5.47, -1.75, 29.26], [-3.42, -3.68, 29.4], [-7.85, -1.1, 29.35], [-5.88, -7.15, 29.39], [-8.36, -4.91, 29.34], [-3.5, 1.87, 29.24], [-5.54, 3.8, 29.35], [-9.25, -8.62, 29.3], [-2.84, -0.87, 29.16], [-10.12, -3.91, 27.85], [-11.84, -5.98, 27.63], [-9.5, -6.68, 27.61], [-7.41, -8.57, 27.63], [-7.06, 2.33, 27.6], [-4.66, 0.15, 27.6], [-5.17, -3.68, 27.59], [-7.53, -3.0, 27.58], [-9.6, -1.1, 27.58], [-6.91, -5.76, 27.4], [-2.85, -0.85, 26.09], [-3.47, 1.91, 25.89], [-5.55, 3.81, 25.91], [-9.23, -8.6, 25.89], [-11.12, -2.58, 25.88], [-8.72, -4.76, 25.88], [-5.44, -1.77, 25.87], [-3.35, -3.66, 25.85], [-7.78, -1.07, 25.85], [-6.06, 0.99, 25.64], [-6.97, -5.75, 24.43], [-5.14, -3.71, 24.08], [-7.46, -2.92, 24.1], [-9.65, -1.12, 24.21], [-1.8, -2.26, 24.14], [-4.31, 0.01, 24.15], [-11.92, -6.02, 24.09], [-9.57, -6.8, 24.06], [-7.4, -8.6, 24.19], [-10.06, -3.95, 23.97], [-6.1, 1.02, 22.6], [-5.38, -1.73, 22.21], [-3.44, -3.58, 22.2], [-7.7, -0.9, 22.53], [-6.0, -7.16, 22.51], [-8.44, -5.1, 22.42], [-3.53, 1.91, 22.15], [-5.52, 3.75, 22.25], [-9.31, -8.68, 22.35], [-2.79, -0.84, 22.39], [-10.18, -3.89, 20.96], [-11.83, -5.79, 20.58], [-9.52, -6.68, 20.77], [-7.45, -8.46, 20.86], [-4.51, 0.1, 20.86], [-5.23, -3.84, 20.44], [-7.52, -3.07, 21.17], [-9.63, -1.2, 21.13], [-6.95, -5.84, 20.7], [-8.83, -3.01, 19.14]], "largest_force_eV_per_A": 0.066}, "notes_on_the_results": {"warnings": ["The joined cell has rearranged, moving an atom of Ge in Pt₃Ge₂ by 1.8 Å, and another search could end elsewhere.", "Alone, the slab of Pt₃Ge₂ has rearranged, moving an atom of Ge by 2.1 Å, much as in the joined cell. Its bare levels are that slab's, and the work is measured against it."]}, "run_times": ["structure search with the learned potential PET-MAD and D3 (185 atoms): 659 s on 16 vCPUs (AMD EPYC).", "r²SCAN+rVV10 relaxation of a slab in our DFT code, 7 runs (80 to 185 atoms): 121 to 2,002 s each on 16 vCPUs (AMD EPYC, Intel Xeon).", "r²SCAN+rVV10 single point of a slab in our DFT code, 3 runs (185 atoms): 318 to 668 s each on 60 vCPUs (AMD EPYC, Intel Xeon).", "r²SCAN+rVV10 single point of a slab in our DFT code, 4 runs (80 to 105 atoms): 160 to 362 s each on 16 vCPUs (AMD EPYC, Intel Xeon)."]}